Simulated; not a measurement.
{"formula": "Ge(TeO3)2", "space_group": "P2_1/c", "property": "point defect", "of": {"defect": "interstitial H"}, "method": {"name": "r²SCAN supercell at one k-point, searched from several starting structures in PBEsol, corrected for its size, and set against HSE06's band edges", "program": "VASP 6.6.1, with our DFT code for the band edges and the permittivity, and pydefect 0.10.1 for the correction", "known_error": "This sort of defect wasn't checked systematically, but donors' levels deeper than 0.1 eV were 0.4 eV from measured ones on average, and anion vacancies' 0.6 eV; formation energies were 0.5 eV off for Schottky and Frenkel pairs, nearly all in halides, and a like calculation of neutral oxygen vacancies was 0.8 eV off."}, "notes": ["Charges from +1 to −1 were calculated, in a supercell of 72 atoms whose images lie 10.5 Å apart. There, at one mean-value k-point, away from Γ, VASP relaxed eleven defect structures with PBEsol, and then, with r²SCAN, the best at each charge that the defect held. A relaxation stops, often at its first step in the second functional, once it is predicted to gain under 4 meV more in the first or 8 meV in the second, and that gain is counted. One that runs out of steps may have up to 50 meV left. The size correction (after Kumagai and Oba) uses a static permittivity of 7.6 to 9.2 by axis.", "Only its likeliest places were calculated, so a lower one may have been missed. Only the nearest neighbours are listed, so longer bonds may be left out. HSE06 often makes so wide a gap too narrow, by a few tenths of an eV or, in the widest, by over 2 eV, so levels may lie further from one edge or both than is given, and one just inside the true gap may be missed. The edges' error also passes into the formation energies of charged states, and of those with a shallow or localised carrier.", "The remaining notes are on the crystal's structure and ground state.", "The gap in r²SCAN is typically 20 to 30% too narrow, by our tests."], "caution": "Some of these results are doubtful; see the notes after them.", "structure": {"cell": {"a": 5.249, "b": 7.129, "c": 8.955, "beta": 124.51}, "sites": [["Ge", "2a", 0, 0, 0], ["Te", "4e", 0.3, 0.1565, 0.7804], ["O", "4e", 0.1867, 0.0877, 0.2383], ["O", "4e", 0.2742, 0.7076, 0.588], ["O", "4e", 0.2882, 0.1477, 0.9887]], "relaxed_in": "r²SCAN", "starting_structure": "a measured one from the Crystallography Open Database"}, "values": {"host_band_gap_eV": 5.38, "stable_charges": [1, 0, -1], "transition_levels": [{"charges": "+1/0", "above_valence_band_eV": 3.61, "below_conduction_band_eV": 1.77}, {"charges": "0/-1", "above_valence_band_eV": 3.92, "below_conduction_band_eV": 1.45}], "formation_energy_with_fermi_level_at_valence_band_top_eV": {"+1": -1.88, "0": 1.73, "-1": 5.65}, "formation_energy_with_fermi_level_in_mid_gap_eV": 0.81, "growth_for_these_energies": {"favours_the_defect": "most", "chemical_potentials_from_elements_at_0_K_eV": {"H": -0.76}, "in_equilibrium_with": ["elemental Te", "solid GeO₂ from the Materials Project", "solid H₂O from the Materials Project"]}, "unpaired_electrons": {"+1": 0, "0": 1, "-1": 0}, "capture_of_a_carrier": {"charge_before": 0, "captures": "hole", "zero_phonon_line_eV": 3.61, "relaxation_energy_eV": 1.82, "mean_phonon_energy_meV": null, "huang_rhys_factor": null, "classical_barrier_to_nonradiative_capture_eV": null, "emission_peak_if_radiative_eV": 1.78, "emission_width_at_300_K_eV": 0.79}}, "ground_state": {"method": "r²SCAN", "program": "our DFT code", "energy_above_hull_meV_per_atom": 0, "magnetic_order": "none"}, "notes_on_the_results": {"notes": ["Aligned by the mean electrostatic potential, HSE06's valence-band top lies 0.62 eV below r²SCAN's, and its conduction-band bottom 0.30 eV above r²SCAN's, whose gap is 4.46 eV with the supercell's settings. These values leave out spin–orbit coupling, which narrows the ground state's gap by 0.09 eV. Unless it is said below, a deep level stays put while those edges move, so its depth changes by that edge's shift.", "At a charge of +1, it has 1 O at 0.99 Å. At a charge of 0, with one unpaired electron and 67% of the atoms' spin on one Te, it has 1 O at 0.97 Å. At a charge of −1, it has 1 Te at 1.69 Å.", "From H₂ gas at 1000 K and 1 bar, whatever else that would form, H⁺ costs −1.93 eV with the Fermi level at the valence-band top.", "At a charge of 0 the defect can capture a hole from the valence-band top, which frees 3.61 eV. The atoms then rearrange, by 9.7 amu^½ Å in mass-weighted distance, and give 1.82 eV to phonons, so the emission peaks at 1.78 eV. Of that relaxation, 0.26 eV is the correction for the cell's size, mostly for the ions' polarisation beyond it. The motion and its forces are only those within the cell. An atom moves by 1.5 Å or more, so that distance is too long if a like site lies nearer. By the forces that set off that motion, the phonons' mean energy is 41 meV, and so the Huang–Rhys factor is 44. That makes the band 0.65 eV wide at half its height in the cold, and 0.79 eV at 300 K. The two states' parabolas cross 0.44 eV up, which is the classical barrier to capture without light. Any error in HSE06's gap passes into these energies. One pair of parabolas doesn't describe so long a move, so the phonons' energy, the Huang–Rhys factor and the barrier can't be trusted. The hole is taken from its band's edge, though by this method it first traps itself in this crystal, by 0.50 eV, which would lower the zero-phonon line by as much. In our tests in GaN, this method's emission peaks were 0.15 to 0.9 eV too low.", "H₂ and O₂ are taken as no richer than at 1000 K and 1 bar, and all else is at 0 K. Steam and hydrogen's other gaseous compounds are counted only as solids at 0 K, so in a crystal that hydrogen reduces easily the true formation energy is higher. With the Fermi level less than 1.88 eV above the valence-band top its energy is below zero, so it would form until it had pushed the Fermi level back."]}, "run_times": {"this_property": ["Our DFT code, r²SCAN single point (18 atoms, 36 k-points): 9 s on 4 vCPUs (AMD EPYC).", "Our DFT code, HSE06 single point with band energies (18 atoms, 24 k-points, bands at 4 k-points): 73 s on 16 vCPUs (AMD EPYC).", "Our DFT code, r²SCAN single point with band energies (18 atoms, 64 k-points, bands at 4 k-points): 19 s on 4 vCPUs (AMD EPYC).", "Our DFT code, r²SCAN DFPT Γ-point phonons, permittivity and Born charges with their ground state (18 atoms, 36 k-points, further k-points of its own for the field's response): 38 s on 16 vCPUs (AMD EPYC).", "pydefect, finite-size charge corrections, 13 runs: 2 to 3 s each on 4 vCPUs, summing to 28 s.", "Its runs, timed or not, include those on the perfect crystal, and any on an element, but not those behind its hull of competing phases."]}}